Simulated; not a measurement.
{"formula": "Rb3NaTl2Cl6", "space_group": "C2/m", "property": "effective masses", "method": {"name": "r²SCAN+rVV10 without spin–orbit coupling or phonons, as the bare bands' conductivity masses, averaged over each edge's carriers at 300 K", "program": "The DFT code and BoltzTraP2 26.3.1"}, "notes": ["A carrier's mass is the harmonic mean over directions.", "The distance to the next band is the least at one k-point, among the states within 0.1 eV of the edge.", "Spin–orbit coupling on its heavy atoms can change the masses markedly.", "Coordinates of k are in the reciprocal axes of the conventional cell.", "The remaining notes are on the crystal's structure and ground state.", "Without spin–orbit coupling, the gap in r²SCAN+rVV10 of a halide of Tl or Pb is typically about 10% too narrow.", "With spin–orbit coupling a gap in r²SCAN+rVV10 is usually too narrow, so it needn't be nearer the real one than the gap without."], "caution": "Some of these results are doubtful; see the notes after them.", "values": {"electron_mass_mₑ": 0.66, "electron_masses_by_direction_mₑ": {"at 5° from a": 0.57, "along b": 0.58, "at 5° from the normal to the ab plane": 0.94}, "electron_density_of_states_mass_mₑ": 0.65, "effective_density_of_conduction_states_at_300_K_per_cm3": 1.3e+19, "conduction_bottom_at": "zone-boundary point k = (0, 0, 0.5)", "distance_to_the_next_conduction_band_eV": 1.21, "hole_mass_mₑ": 4.7, "hole_masses_by_direction_mₑ": {"at 11° from a": 2.9, "along b": 4.5, "at 11° from the normal to the ab plane": 15}, "hole_density_of_states_mass_mₑ": 7.0, "effective_density_of_valence_states_at_300_K_per_cm3": 4.7e+20, "valence_top_at": "near k = (0.07, 0, −0.25)", "distance_to_the_next_valence_band_eV": 0.0}, "structure": {"cell": {"a": 7.825, "b": 13.485, "c": 7.663, "beta": 109.89}, "sites": [["Rb", "2a", 0, 0, 0], ["Rb", "4g", 0, 0.3255, 0], ["Na", "2d", 0, 0.5, 0.5], ["Tl", "4h", 0, 0.164, 0.5], ["Cl", "4i", 0.27, 0, 0.7368], ["Cl", "8j", 0.2303, 0.3451, 0.7289]], "relaxed_in": "r²SCAN+rVV10", "starting_structure": "a calculated one from the Alexandria database"}, "ground_state": {"method": "r²SCAN+rVV10", "program": "dft", "energy_above_hull_meV_per_atom": 37, "magnetic_order": "none"}, "notes_on_the_results": {"on_the_method": {"known_error": "We have no test on bands as narrow as its holes', whose masses depend strongly on the functional, and whose real carriers often hop as small polarons."}}, "run_times": {"this_property": ["r²SCAN+rVV10 single point with band energies, 5 runs (12 atoms, 3×3×3 k-mesh): from 6 s (bands at 259 k-points) to 19 s (bands at 320 k-points) on 16 vCPUs, summing to 60 s.", "r²SCAN+rVV10 single point with band energies, 2 runs (12 atoms, 3×3×3 k-mesh): 9 s (bands at 1 k-point) and 10 s (bands at 10 k-points) on 4 vCPUs (Intel Xeon).", "BoltzTraP2, band interpolation and Boltzmann transport (12 atoms, 3 bands, 558 irreducible k-points): 13 s on 4 vCPUs (AMD EPYC).", "Together these used 18 vCPU-minutes."]}}